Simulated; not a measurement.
{"formula": "RbYTe2", "space_group": "P6_3/mmc", "property": "surface energy and band edges", "of": {"face": "(0 0 0 1)", "termination": "half a plane of Rb, with Te at 2.52 Å beneath it as cut"}, "method": {"name": "r²SCAN+rVV10 on a slab, with HSE06 for the band edges that are marked so", "program": "dft", "known_error": "In our tests on ten faces, ionisation energies were on average 0.4 eV off in HSE06 and 0.8 in r²SCAN, and up to 1.1 and 1.7 too low (MgO), and seven faces' affinities 0.3 and 0.4 eV off on average, and up to 0.9 and 1.2; the surface energy is untested."}, "notes": ["The cut leaves half of one plane on each side, and a face that ends in a whole plane can have very different values.", "The cut breaks 17.3 Rb–Te (3.61 Å) bonds per nm², for the two new faces together.", "The slab is bare and stoichiometric. A learned potential (PET-OMat) chose its cut and starting positions, from which r²SCAN+rVV10 relaxed it, with its middle held. A reconstruction may have been missed.", "The remaining notes are on the crystal's structure and ground state.", "The gap in r²SCAN+rVV10 is typically 20 to 30% too narrow, by our tests.", "With spin–orbit coupling a gap in r²SCAN+rVV10 is usually too narrow, so it needn't be nearer the real one than the gap without."], "caution": "Some of these results are doubtful; see the notes after them.", "values": {"surface_energy_J_per_m2": 0.5, "ionisation_energy_eV": 1.76, "electron_affinity_eV": 0.1, "ionisation_energy_hse06_eV": 1.96, "electron_affinity_hse06_eV": -0.08, "tensile_surface_stress_averaged_over_directions_N_per_m": -0.1, "outer_atoms_move_out_from_slab_middle_A": {"Rb": -0.37}}, "structure": {"cell": {"a": 4.48, "c": 16.929}, "sites": [["Rb", "2c", "1/3", "2/3", 0.25], ["Y", "2a", 0, 0, 0], ["Te", "4f", "1/3", "2/3", 0.6009]], "relaxed_in": "r²SCAN+rVV10", "starting_structure": "a calculated one from the Materials Project", "slab": {"atoms": 32, "thickness_A": 33.9, "surface_cell": {"a": 4.48, "b": 7.76, "gamma": 90.0}}}, "ground_state": {"method": "r²SCAN+rVV10", "program": "dft", "energy_above_hull_meV_per_atom": 0, "magnetic_order": "none"}, "notes_on_the_results": {"notes": ["The ionisation energy lies outside the usual range, so it may be wrong.", "The values leave out spin–orbit coupling, which takes the crystal's gap from 1.65 to 1.37 eV, and can move both band edges."]}, "run_times": {"this_property": ["The learned potential PET-OMat, first guess at the structure, which DFT may not use (8 atoms): 10 s on 4 vCPUs (AMD EPYC).", "The learned potential PET-OMat, screening and relaxations of candidate slabs, 3 runs (at most 128 atoms): from 23 s (1 face) to 5.5 min (13 faces) on 16 vCPUs (AMD EPYC), summing to 7.2 min.", "r²SCAN+rVV10 relaxation in a fixed cell, 2 runs (cell with vacuum, 4 steps): 17 s (16 atoms, 12 k-points) and 2.0 min (24 atoms, 4 k-points) on 4 vCPUs (AMD EPYC).", "r²SCAN+rVV10 relaxation in a fixed cell, 4 runs (cell with vacuum): from 18 s (40 atoms, 4 k-points, 5 steps) to 1.9 min (48 atoms, 2 k-points, 6 steps) on 16 vCPUs, summing to 3.4 min.", "r²SCAN+rVV10 single point, 8 runs: from 9 s (8 atoms, 70 k-points) to 58 s (16 atoms, 15 k-points, cell with vacuum) on 4 vCPUs, summing to 3.1 min.", "r²SCAN+rVV10 single point, 8 runs: from 15 s (32 atoms, 15 k-points, cell with vacuum) to 2.5 min (40 atoms, 52 k-points, cell with vacuum) on 16 vCPUs, summing to 8.1 min.", "r²SCAN+rVV10 single point with band energies, 3 runs (cell with vacuum): from 50 s (32 atoms, 15 k-points, bands at 26 k-points) to 2.9 min (80 atoms, 6 k-points, bands at 17 k-points) on 16 vCPUs (AMD EPYC), summing to 4.5 min.", "r²SCAN+rVV10 single point with band energies (8 atoms, 50 k-points, bands at 1 k-point): 7 s on 4 vCPUs (Intel Xeon).", "HSE06 single point with band energies (8 atoms, 50 k-points, bands at 2 k-points): 15 s on 16 vCPUs (AMD EPYC 9R45).", "HSE06 single point, 3 runs (cell with vacuum): from 25 s (24 atoms, 3 k-points) to 1.8 min (48 atoms, 2 k-points) on 16 vCPUs, summing to 3.0 min.", "Together these used 7.5 vCPU-hours.", "These runs were for 4 cuts of its faces together."]}}